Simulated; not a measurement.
{"property": "core-level binding energies and their shifts (XPS)", "surface": "Mo(110), with half a layer of O in threefold hollows (2×1)", "species": "AsH3 (arsine), adsorbed whole. Its As is bonded to 1 Mo of the surface.", "structure_from": "r²SCAN+rVV10 in our DFT code relaxed it, after a search with a learned potential. It's the lowest structure found in which the adsorbate stays whole, but the search also met a lower product of a reaction. In that functional it lies at -0.89 eV from the clean slab and the free adsorbate.", "series": ["Core levels after adsorption of the hydrides of Ge, As, Se and Br on Mo(110), with half a layer of O in threefold hollows (2×1), changing the element", "Core levels after adsorption of the hydrides of group 15 on Mo(110), with half a layer of O in threefold hollows (2×1), changing the element", "Core levels after adsorption of AsH3 on metals with adsorbed O, changing the metal, with its usual cover of O", "Core levels after adsorption of AsH3 on the metals, nitrides and oxides that meet in selective deposition, changing the surface"], "slab": "The slab was cut from the bulk crystal, with 4 atomic layers. The lowest 2 are held at the bulk's places. Here its cell has 64 Mo, 8 O, As and 3 H in all, on 1.12 nm², which makes 0.89 of the added species per nm². The pattern of O is borrowed from W(110).", "definition": "A binding energy is the energy that takes one electron out of that atom's core shell, with the other electrons relaxed and the nuclei held, as in the main line of an X-ray photoelectron spectrum (XPS). It counts from the Fermi level. For a shift from a gas, the clean face's work function is added. A shift is this line less the other, so that a positive one is a higher binding energy. Its initial-state part is the change in the depth of the shell's Kohn–Sham level without a hole, and its final-state part is the rest, which is negative where the hole is better screened. Satellites, multiplets and vibrations are left out.", "method": "Plane-wave PAW DFT in VASP 6.6.1, in r²SCAN, RPBE and PBEsol, all on that one structure, with a cutoff of 450 eV, real-space projectors, Gaussian smearing of 0.15 eV, a Γ-centred 3×3 mesh, and the Coulomb kernel cut off across the vacuum. The PAW files are Mo_sv, O, As_GW and H. Each energy is the difference of two self-consistent total energies, with and without the hole (ΔSCF). The hole is spherical and has no spin, and the rest of the core is frozen. The runs have no spin. The electron goes to the Fermi level. Our own classical correction, for a charge and its mirror image with the calculated dipole, takes out the repulsion of the hole's periodic images. Charges are Bader's, from critic2, and count the hole's own. They're only a rough guide to a shift, since a hole makes its atom's basin swell, and the border between two atoms of one element moves easily. So a species' gain of Bader electrons overstates what the hole draws from the slab, most of all where its atom is bonded to the surface. A bond here is a distance within about 0.4 Å of the sum of two covalent radii.", "scale": "The calculation gives only differences, so each functional is made to match one measured line of each element, which no shift depends on: As 3d5/2 at 41.7 eV from the Fermi level in arsenic (as given by the X-Ray Data Booklet); Mo 3d5/2 at 227.9 eV from the Fermi level in molybdenum (as given by the X-Ray Data Booklet).", "known_errors": "Our lab check was on faces of metals, clean and with atoms or small molecules. r²SCAN missed 19 measured shifts of the substrate's own top atoms by 0.07 eV on average, or 20% of their mean size (RPBE by 0.06 eV and PBEsol by 0.06 eV), and by 0.1 at most, and had the right sign in 15 of the 15 of 0.2 eV or more. It missed 34 binding energies by 0.20 eV on average, or 0.05% (RPBE by 0.26 eV and PBEsol by 0.27 eV), and by 0.7 at most. In a change of those from one species or surface to another it missed by 0.29 eV, or 23% of the changes' mean size. That met our own marks. It had no case like this one, with such a species on this sort of substrate, so these values' errors may be larger. The scale of As is set in a metallic crystal, and carries over to other materials less well. On such scales r²SCAN's binding energies of gases were off from measurements by -0.1 to +0.1 eV for Sn, -1.2 to -0.3 eV for Ti, -1.1 to -0.3 eV for Cr, +0.3 to +0.4 eV for Fe and +0.2 to +0.9 eV for Co (at most 0.3%), and no other element was tested. A distance between such a line and another element's has that error too, and shifts between like compounds should be surer. On the molecules by which we chose the PAW files, r²SCAN's shifts differed on average from those of all-electron PySCF, whose whole core relaxes, by 0.07 eV for As (3%; 3 molecules; 0.03 eV in the final-state part alone) and 0.17 eV for Mo (3%; 4 molecules; 0.04 eV in the final-state part alone). In tests on Al, Cu or Ru, a line moved by 0.02 eV on average and 0.07 at most with the holes twice as far apart, at the same coverage (6 holes, in PBEsol); by 0.01 eV on average and 0.02 at most with a finer k-mesh (6 holes, in PBEsol); by 0.04 eV on average and 0.14 at most with a cutoff of 600 eV and exact projectors (6 holes, in r²SCAN). At the top of a tall species the holes' distance moved one by 0.11 eV. No thicker slab of a metal was tested. No shift of a surface species from a free molecule was checked against measurements, and such a one also has the error of the face's vacuum level. The lines are for this coverage, and include the field of the species in the other cells. In three PBEsol tests outside metals, a quarter of the coverage moved a line by 0.14 to 0.37 eV, or 14 to 27% of the species' change to the vacuum level. A line also depends on its structure: bonds 0.02 Å shorter moved one molecule's Hf 4f by 0.22 eV.", "substrate": {"about": "Its own lines are of a hole in a supercell of 64 atoms of the bulk crystal, at the slab's calculated lattice. The scales' crystals have lattices of their own, so even a pure metal's line can differ a little from the one that sets its scale.", "binding_energy_eV": {"Mo 3d5/2": {"r²SCAN": 227.9, "RPBE": 227.9, "PBEsol": 227.9}}, "clean_face's_work_function_eV": {"r²SCAN": 5.09, "RPBE": 4.9, "PBEsol": 5.16}, "work_function_with_the_species_in_r²SCAN_eV": 4.48}, "lines": [{"line": "As 3d5/2", "atom": "As1", "which_is": "As in AsH3, bonded to 3 H, and to Mo of the surface", "atoms_like_it_with_itself": 1, "bond_lengths_ang": {"H": [1.5, 1.51, 1.51], "surface Mo": [2.64]}, "height_over_the_clean_face's_outermost_heavy_atom_ang": 1.5, "binding_energy_eV": {"r²SCAN": 42.62, "RPBE": 42.61, "PBEsol": 42.52}, "shifts": [{"from": "free AsH3's As bonded to 3 H", "eV": {"r²SCAN": -1.23, "RPBE": -1.4, "PBEsol": -1.23}, "initial-state_part_in_r²SCAN_eV": 1.87, "final-state_part_in_r²SCAN_eV": -3.1}], "in_r²SCAN": {"bader_charge_without_and_with_the_hole_e": [0.7, 0.42], "species'_gain_of_bader_electrons_with_the_hole": 0.66, "correction_for_the_hole's_images_already_included_eV": -0.03}}, {"line": "Mo 3d5/2", "atom": "Mo2", "which_is": "surface Mo bonded to O and 10 Mo, and to As of the species", "atoms_like_it_with_itself": 1, "bond_lengths_ang": {"O": [2.14], "Mo": "2.60 to 3.24", "species As": [2.64]}, "height_over_the_clean_face's_outermost_heavy_atom_ang": -1.1, "binding_energy_eV": {"r²SCAN": 227.97, "RPBE": 227.93, "PBEsol": 227.93}, "shifts": [{"from": "the substrate's own line", "eV": {"r²SCAN": 0.07, "RPBE": 0.04, "PBEsol": 0.04}, "initial-state_part_in_r²SCAN_eV": 0.21, "final-state_part_in_r²SCAN_eV": -0.14}], "in_r²SCAN": {"bader_charge_without_and_with_the_hole_e": [0.39, -0.06], "correction_for_the_hole's_images_already_included_eV": 0.0}}], "agreement_of_the_functionals": {"shifts_whose_sign_they_agree_on": 1, "shifts_whose_sign_they_disagree_on": 0, "other_shifts_within_0.1_eV_of_zero_in_one_or_more": 1, "their_mean_span": "0.10 eV, or 16% of the shifts' mean size"}, "clean_face's_top_atoms'_binding_energies_in_r²SCAN_eV": ["Mo bonded to 2 O and 10 Mo, 1.1 Å deep: 228.29", "Mo bonded to O and 10 Mo, 1.2 Å deep: 228.05", "Mo bonded to 14 Mo, 3.4 Å deep: 228.01"], "structure": {"about": "In Å, with z along the outward normal. The atoms with lines are numbered, and the rest of the species and the slab's nearest atoms follow.", "cell_ang": [[10.891, 0.0, 0.0], [-3.63, 10.268, 0.0], [0.0, 0.0, 21.0]], "atoms": ["As1 0.00 0.00 0.00", "Mo2 0.56 0.16 -2.58", "H 1.13 -0.60 0.79", "H -0.08 1.31 0.73", "H -1.16 -0.70 0.65", "O 2.13 1.09 -1.47", "Mo -2.04 0.10 -2.65", "Mo 1.49 -2.35 -2.68", "O -2.54 -1.54 -1.51", "Mo -0.22 -1.13 -4.88", "Mo -0.31 2.79 -2.71", "Mo 1.62 1.43 -4.85", "Mo 3.44 0.10 -2.63", "O 2.93 -1.53 -1.49", "Mo -1.12 1.42 -4.88", "Mo -1.11 -2.48 -2.64", "Mo 2.53 2.67 -2.65", "Mo 2.50 -1.13 -4.83", "O 1.10 3.60 -1.52", "O -3.43 1.04 -1.51"]}, "run_times": ["the ground state of a slab in VASP, in PBEsol and then RPBE and then r²SCAN (76 atoms): 2,014 s on 16 vCPUs (Intel Xeon).", "a core hole of a slab in VASP, in PBEsol and then RPBE and then r²SCAN, 2 runs (76 atoms): 2,368 to 2,600 s each on 16 vCPUs (AMD EPYC, Intel Xeon)."]}